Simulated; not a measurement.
{"material": "amorphous Si₇₄C₁₃N₁₃ at 2.398 g/cm³", "family": "covalent amorphous films", "design": {"base": "Si", "second": "N", "second_percent": 13, "third": "C", "third_percent": 13, "fourth": null, "fourth_percent": 0, "packing": 96}, "nominal_atomic_percent": {"C": 13.0, "N": 13.0, "Si": 74.0}, "method": "One cell of this glass, which learned potentials quenched from the melt and DFT then relaxed. One cell's values scatter about the glass's. Springs hindered gas molecules from forming while it was hot, and where there is Si they also hinder any O from bonding to C or H. The density is an input. So fast a quench leaves far more dangling bonds than a real film has, and the composition may really crystallise or unmix. VASP then calculated the cells in r²SCAN+rVV10 at one k-point, without spin. A cell counts as relaxed if no force is over 0.15 eV/Å. A learned potential proposes how the ions follow a strain or a field, and directions in which it slides are pinned. That can leave one cell's modulus a fifth too high. The moduli are Voigt's averages, an upper bound. Neighbours are counted within 0.4 Å of the sum of their covalent radii but not across four-membered rings, and their means are over the atoms other than hydrogen. The mean bond length averages each kind of bond's median, and leaves out bonds to hydrogen. The formation energy is from the elements' crystals and molecules, whose runs had their own cutoff and k-meshes, with no correction. The electrons' responses are plain r²SCAN's. The spectrum is of independent electrons on a finer mesh, with the empty bands raised by HSE06's shift. The index is at 633 nm, from ε∞ in a finite field, with that spectrum's dispersion. A defect's absorption can pull a cell's index below √ε∞.", "check_against_measurements": {"summary": "Against measurements on deposited films, at their measured densities, this method's mean error, and its root-mean-square error in a change, were: Young's modulus 15% high and 31% (9 cases, and 4 with no value); index 31% high and 76% (10 cases, and 7 with no value); dielectric constant κ 4% low and 23% (13 cases, and 1 with no value). Over amorphous materials of all sorts, they were 1% high and 2% for 50 bond lengths, and 1% high and 13% for 53 coordination numbers. The index did no better than predicting no change. No formation energy or thermal conductivity was compared.", "properties": {"Young's modulus": {"bar": "missed, with an error in a change of 31%, against a bar of 22% and 143% for predicting no change", "least_change_taken_as_resolved": "37%"}, "dielectric constant κ": {"bar": "missed, with an error in a change of 23%, against a bar of 15% and 40% for predicting no change", "least_change_taken_as_resolved": "27%"}, "mean bond length": {"bar": "missed, with an error in a change of 2.7% among films, against a bar of 2% and 22% for predicting no change", "least_change_taken_as_resolved": "4%"}, "mean coordination number": {"bar": "missed, with an error in a change of 13% (15% among films), against a bar of 10% and 69% for predicting no change", "least_change_taken_as_resolved": "17%"}}, "failed": {"refractive index": "an error in a change of 76%, against a bar of 3.5% and 18% for predicting no change"}}, "atoms_in_the_cell": {"C": 13, "N": 14, "Si": 76}, "density_g_per_cm3": 2.398, "youngs_modulus_gpa": 155.335, "mean_coordination": 3.748, "mean_bond_length_angstrom": 2.142, "formation_energy_ev_per_atom": -0.012, "pressure_gpa": -6.787, "bulk_modulus_gpa": 81.669, "shear_modulus_gpa": 65.653, "failures": [], "structure_from_the_learned_potential": {"cubic_cell_side_angstrom": 11.986, "positions_angstrom": {"C": [[4.843, 11.922, 4.055], [9.805, 5.415, 9.582], [2.996, 2.388, 2.952], [3.922, 1.083, 0.775], [0.424, 4.557, 8.071], [0.658, 6.245, 5.309], [10.803, 3.825, 4.409], [9.762, 5.778, 6.545], [2.154, 1.232, 10.1], [9.93, 2.939, 7.649], [4.349, 2.164, 5.669], [3.771, 5.139, 4.611], [2.396, 4.26, 10.664]], "N": [[5.932, 2.852, 8.42], [0.89, 1.524, 7.335], [1.638, 3.508, 5.453], [1.088, 4.379, 2.818], [0.992, 2.259, 0.614], [2.232, 11.453, 3.13], [0.55, 6.299, 10.585], [3.061, 3.212, 7.99], [10.324, 8.008, 11.054], [8.167, 3.327, 5.387], [7.975, 0.93, 8.973], [1.486, 11.397, 0.401], [11.601, 3.236, 10.489], [11.55, 7.351, 8.241]], "Si": [[5.531, 5.87, 10.299], [1.187, 2.642, 2.446], [8.616, 5.831, 8.108], [5.416, 10.106, 4.218], [1.563, 5.453, 9.399], [10.055, 4.661, 2.747], [11.738, 7.787, 4.539], [1.462, 3.188, 7.158], [4.205, 2.872, 1.483], [4.035, 9.924, 8.95], [3.276, 6.826, 1.006], [6.875, 4.289, 9.09], [4.037, 8.175, 4.76], [7.223, 8.097, 7.932], [8.581, 4.648, 10.904], [8.617, 8.348, 11.489], [10.997, 6.85, 9.89], [0.964, 8.419, 7.894], [4.675, 3.196, 7.214], [0.131, 0.794, 5.849], [1.833, 10.392, 1.814], [6.09, 9.084, 2.188], [5.113, 10.134, 10.962], [3.872, 4.831, 11.767], [6.819, 9.949, 6.219], [11.126, 1.999, 11.657], [7.354, 9.59, 9.945], [1.805, 11.376, 4.895], [7.252, 6.407, 11.863], [2.74, 2.799, 9.627], [2.737, 6.805, 7.889], [4.036, 9.129, 0.917], [0.532, 4.546, 4.498], [8.006, 1.565, 5.431], [4.287, 6.375, 3.202], [8.112, 9.941, 1.299], [6.216, 1.189, 9.014], [0.998, 6.903, 0.251], [11.616, 6.017, 7.04], [5.28, 5.061, 5.819], [3.576, 0.562, 2.75], [10.606, 11.128, 6.694], [3.905, 0.267, 5.726], [5.286, 11.402, 7.525], [8.327, 6.123, 3.514], [0.977, 0.532, 8.817], [3.198, 3.29, 4.614], [8.565, 11.725, 10.13], [9.46, 3.297, 0.798], [1.679, 10.253, 9.125], [11.65, 9.235, 2.509], [5.339, 0.425, 11.474], [0.805, 3.861, 11.63], [9.588, 10.402, 3.168], [5.504, 7.326, 6.45], [11.54, 8.676, 0.214], [9.071, 9.74, 5.443], [6.271, 2.904, 2.713], [7.111, 4.355, 4.45], [0.45, 9.61, 5.925], [10.885, 3.873, 8.973], [2.17, 0.945, 11.928], [9.354, 0.776, 3.551], [4.729, 7.633, 8.742], [0.116, 5.181, 1.576], [9.026, 1.363, 7.599], [7.54, 0.05, 0.278], [9.518, 7.261, 5.244], [5.797, 1.49, 4.545], [9.689, 3.923, 6.017], [8.084, 1.737, 1.781], [6.495, 6.755, 2.17], [0.522, 10.545, 11.179], [10.965, 0.092, 10.228], [11.315, 2.03, 3.977], [2.574, 6.4, 5.566]]}}, "structure_relaxed_by_dft": {"cubic_cell_side_angstrom": 11.986, "positions_angstrom": {"C": [[4.845, 11.919, 4.06], [9.794, 5.418, 9.588], [2.984, 2.381, 2.95], [3.927, 1.076, 0.779], [0.403, 4.541, 8.067], [0.66, 6.261, 5.307], [10.803, 3.827, 4.384], [9.77, 5.772, 6.509], [2.125, 1.242, 10.108], [9.892, 2.96, 7.65], [4.331, 2.154, 5.678], [3.771, 5.141, 4.642], [2.389, 4.256, 10.665]], "N": [[5.915, 2.882, 8.427], [0.864, 1.511, 7.325], [1.622, 3.504, 5.453], [1.104, 4.38, 2.82], [0.956, 2.252, 0.617], [2.231, 11.446, 3.136], [0.538, 6.296, 10.572], [3.036, 3.195, 7.982], [10.319, 7.994, 11.075], [8.178, 3.311, 5.357], [7.95, 0.943, 8.994], [1.495, 11.381, 0.412], [11.577, 3.234, 10.499], [11.506, 7.353, 8.236]], "Si": [[5.519, 5.922, 10.265], [1.179, 2.634, 2.45], [8.655, 5.885, 8.073], [5.449, 10.116, 4.258], [1.536, 5.432, 9.383], [10.069, 4.662, 2.702], [11.732, 7.799, 4.529], [1.438, 3.179, 7.16], [4.206, 2.878, 1.49], [4.05, 9.882, 8.93], [3.268, 6.823, 1.042], [6.869, 4.327, 9.06], [4.177, 8.142, 4.875], [7.515, 8.223, 7.74], [8.558, 4.651, 10.903], [8.602, 8.353, 11.483], [10.978, 6.846, 9.889], [0.936, 8.397, 7.907], [4.644, 3.202, 7.209], [0.11, 0.79, 5.833], [1.862, 10.374, 1.818], [6.106, 9.091, 2.22], [5.115, 10.116, 10.956], [3.862, 4.871, 11.751], [6.887, 10.094, 6.2], [11.125, 2.001, 11.683], [7.345, 9.551, 9.892], [1.797, 11.376, 4.9], [7.233, 6.422, 11.861], [2.768, 2.787, 9.63], [2.66, 6.786, 7.925], [4.052, 9.119, 0.922], [0.536, 4.557, 4.498], [7.995, 1.549, 5.43], [4.301, 6.383, 3.238], [8.119, 9.942, 1.297], [6.19, 1.22, 9.035], [1.005, 6.888, 0.238], [11.603, 6.006, 7.041], [5.297, 5.058, 5.858], [3.579, 0.561, 2.757], [10.598, 11.119, 6.711], [3.887, 0.259, 5.741], [5.298, 11.42, 7.54], [8.341, 6.102, 3.488], [0.952, 0.525, 8.813], [3.187, 3.29, 4.62], [8.545, 11.707, 10.127], [9.429, 3.271, 0.813], [1.675, 10.247, 9.097], [11.693, 9.191, 2.485], [5.327, 0.403, 11.483], [0.798, 3.864, 11.619], [9.644, 10.4, 3.129], [5.652, 7.262, 6.58], [11.552, 8.671, 0.192], [9.104, 9.789, 5.399], [6.254, 2.902, 2.74], [7.111, 4.355, 4.456], [0.454, 9.605, 5.936], [10.87, 3.872, 8.978], [2.163, 0.94, 11.933], [9.355, 0.768, 3.547], [4.629, 7.585, 8.683], [0.143, 5.194, 1.574], [8.974, 1.403, 7.616], [7.524, 0.031, 0.288], [9.498, 7.264, 5.219], [5.785, 1.496, 4.559], [9.692, 3.922, 5.987], [8.055, 1.721, 1.797], [6.494, 6.756, 2.168], [0.529, 10.54, 11.183], [10.956, 0.084, 10.272], [11.316, 2.024, 3.972], [2.58, 6.407, 5.607]]}}, "run_times": ["melt and quenches on learned NEPs in LAMMPS, and an anneal on PET-MAD-S 1.6, 6 runs (97 to 103 atoms): 2,041 to 3,429 s each on 4 vCPUs (AMD EPYC, Intel Xeon).", "r²SCAN+rVV10 relaxation in VASP, 6 runs (97 to 103 atoms): 375 to 1,212 s each on 16 vCPUs (AMD EPYC, Intel Xeon).", "r²SCAN response to a field in VASP, with no result, 3 runs: 51 to 83 s each on 16 vCPUs (AMD EPYC).", "r²SCAN+rVV10 elastic constants in VASP, 6 runs (97 to 103 atoms): 799 to 1,373 s each on 16 vCPUs (AMD EPYC).", "HSE06 levels in VASP, 4 runs (97 to 103 atoms): 86 to 157 s each on 16 vCPUs (AMD EPYC).", "r²SCAN optical spectrum in VASP, 4 runs (97 to 103 atoms): 417 to 674 s each on 16 vCPUs (AMD EPYC).", "r²SCAN response to a field in VASP (103 atoms): 3,494 s on 16 vCPUs (AMD EPYC).", "a step, with no result: 9,204 s on 16 vCPUs (AMD EPYC).", "r²SCAN+rVV10 force constants in VASP (103 atoms): 518 s on 16 vCPUs (Intel Xeon)."]}